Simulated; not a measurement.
{"formula": "SrHAt", "space_group": "P4/nmm", "property": "refractive index and optical absorption", "method": {"name": "r²SCAN+rVV10 by independent particles, moved to HSE06's gap, without excitons, local fields, phonons or spin–orbit coupling", "program": "dft", "known_error": "In our tests on 54 crystals with direct gaps over 1.2 eV, it missed the refractive index measured below the gap by 3% on average, while Abbe numbers were about a quarter too high, and absorption near the edge was often only half the measured."}, "notes": ["Local fields would lower the index and the absorption most for light polarised perpendicular to its layers. In our tests on four layered semiconductors, that index less the one within the layers was 0.2 to 0.6 too high, so a large birefringence may be half the real one, and a small one many times too small or of the wrong sign. If p, d or f levels of At form a band edge, spin–orbit coupling mixes them, which can shrink the spread between polarisations.", "The onsets rest on HSE06's gap, which is too narrow in such halides, and leave out excitons, which lower a real edge and so take back part of that error. In our tests on five, that gap lay from 1.5 eV under the measured edge of absorption to 0.3 above it.", "The remaining notes are on the crystal's structure and ground state.", "Nearly all the compounds of At from which the hull is built are copies of like elements' compounds, so a missing competing phase is likelier than usual.", "Spin–orbit coupling, left out unless a result names it, is strong in At. In our r²SCAN tests it raised four astatides' formation energies by 0.2 eV per At atom, lowered KAtF₄'s by as much, and narrowed the astatides' gaps by up to 0.9 eV.", "The gap in r²SCAN+rVV10 is typically 20 to 30% too narrow, by our tests.", "With spin–orbit coupling a gap in r²SCAN+rVV10 is usually too narrow, so it needn't be nearer the real one than the gap without."], "caution": "Some of these results are doubtful; see the notes after them.", "values": {"refractive_index_at_long_wavelengths": 2.13, "electronic_permittivity": 4.56, "refractive_index_at_589_nm": 2.23, "refractive_index_at_589_nm_by_polarisation": {"across c": 2.22, "along c": 2.24}, "birefringence_at_long_wavelengths": 0.004, "birefringence_at_589_nm": 0.02, "abbe_number": 17, "onset_of_direct_absorption_at_1_per_μm_eV": 3.95, "onset_above_band_gap_eV": 0.31, "onset_of_direct_absorption_at_10_per_μm_eV": 4.47, "direct_absorption_at_589_nm_per_μm": 0, "efficiency_of_an_ideal_solar_cell_0.5_μm_thick_by_direct_absorption_percent": 0.1}, "structure": {"origin_choice": 2, "cell": {"a": 4.338, "c": 8.863}, "sites": [["Sr", "2c", 0.25, 0.25, 0.1434], ["H", "2a", 0.75, 0.25, 0], ["At", "2c", 0.25, 0.25, 0.6717]], "relaxed_in": "r²SCAN+rVV10", "starting_structure": "a guess, made by putting other elements into another crystal's structure, with its cell estimated from like compounds, by learned potentials and a fit to DFT's volumes"}, "ground_state": {"method": "r²SCAN+rVV10", "program": "dft", "energy_above_hull_meV_per_atom": 0, "magnetic_order": "none"}, "notes_on_the_results": {"notes": ["Every transition is moved up by 0.25 eV, which makes the least direct gap 3.88 eV, as in HSE06. The band gap in HSE06 is 3.64 eV, and without phonons nothing is absorbed between the two.", "The transition across r²SCAN+rVV10's least direct gap, at Z, is allowed: its Kane energy 2|p|²/m is 5.43 eV, as a mean over polarisations (0.00 across c and 16 along c). That is summed over the 2 transitions within about 0.03 eV of the lowest.", "Some polarisation reaches 1 per μm at 3.89 eV, and at 4.39 eV all of them do, a spread of 0.50 eV. By axis, it is first reached at 4.39 eV across c and 3.89 eV along c.", "Up to 11 eV, the mean ε₂, smoothed by 0.1 eV, has a peak of 9.4 at 5.2 eV.", "Spin–orbit coupling, which is left out, narrows the least direct gap by 0.70 eV, and may move the onsets by as much. A solar cell's efficiency could be far from this one."]}, "run_times": {"this_property": ["HSE06 single point with band energies (6 atoms, 75 k-points, bands at 3 k-points): 18 s on 16 vCPUs (Intel Xeon).", "r²SCAN+rVV10 single point with independent-particle optics, 2 runs (6 atoms, 100 k-points): 14 s (1 k-point for the optics, 26 empty bands) and 89 s (41 empty bands, k·p interpolation between the k-points) on 4 vCPUs (Intel Xeon).", "Together these used 12 vCPU-minutes."]}}